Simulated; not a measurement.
{"formula": "Li2MgSi", "space_group": "P-43m", "property": "point defect", "of": {"defect": "Mg on Li's site", "site": ["Li", "3d", 0.5, 0, 0]}, "method": {"name": "r²SCAN supercell at one k-point, searched from several starting structures in PBEsol, corrected for its size, and set against HSE06's band edges", "program": "VASP 6.6.1, with our DFT code for the band edges and the permittivity, and pydefect 0.10.1 for the correction"}, "notes": ["Aligned by the mean electrostatic potential, HSE06's valence-band top lies 0.18 eV below r²SCAN's, and its conduction-band bottom 0.04 eV below r²SCAN's, whose gap is 0.36 eV with the supercell's settings. Unless it is said below, a deep level stays put while those edges move, so its depth changes by that edge's shift.", "Only the nearest neighbours are listed, so longer bonds may be left out.", "The remaining notes are on the crystal's structure and ground state.", "A real form can lie above another if it is made at high pressure or temperature. DFT can also misrank two forms, as r²SCAN puts rutile above anatase, and hcp Co above bcc."], "caution": "Some of these results are doubtful; see the notes after them.", "structure": {"cell": {"a": 6.348}, "sites": [["Li", "1a", 0, 0, 0], ["Li", "3d", 0.5, 0, 0], ["Li", "4e", 0.227, 0.227, 0.227], ["Mg", "1b", 0.5, 0.5, 0.5], ["Mg", "3c", 0, 0.5, 0.5], ["Si", "4e", 0.7526, 0.7526, 0.7526]], "relaxed_in": "r²SCAN", "starting_structure": "a calculated one from the Materials Project"}, "values": {"host_band_gap_eV": 0.49, "stable_charges": [1, 0], "transition_levels": [{"charges": "+1/0", "above_valence_band_eV": 0.48, "below_conduction_band_eV": 0.02, "kind": "shallow donor"}], "formation_energy_with_fermi_level_at_valence_band_top_eV": {"+1": 0.01, "0": 0.49}, "formation_energy_with_fermi_level_in_mid_gap_eV": 0.26, "growth_for_these_energies": {"favours_the_defect": "most", "chemical_potentials_from_elements_at_0_K_eV": {"Mg": 0.0, "Li": -0.24}, "in_equilibrium_with": ["elemental Mg", "solid Mg₂Si from the Materials Project"]}, "opposite_growth": {"chemical_potentials_from_elements_at_0_K_eV": {"Mg": -0.22, "Li": -0.24}, "in_equilibrium_with": ["solid Li₁₄MgSi₄ from the Materials Project", "solid Li₅Si₂ (structure by analogy)"], "adds_to_formation_energy_eV": 0.21}}, "ground_state": {"method": "r²SCAN", "program": "our DFT code", "energy_above_hull_meV_per_atom": 7, "magnetic_order": "none"}, "notes_on_the_results": {"notes": ["Charges from +1 to −1 were calculated, in a supercell of 64 atoms whose images lie 11.0 Å apart. There, at one mean-value k-point, away from Γ, VASP relaxed twelve defect structures with PBEsol, and then, with r²SCAN, the best at each charge that the defect held. A relaxation stops, often at its first step in the second functional, once it is predicted to gain under 4 meV more in the first or 8 meV in the second, and that gain is counted. One that runs out of steps may have up to 50 meV left. The size correction (after Kumagai and Oba) uses a static permittivity of 25, from our DFT code's perturbation theory with r²SCAN. That functional gives this crystal a direct gap of only 0.46 eV, so the permittivity is a rough one, from a coarse k-mesh that avoids the points of high symmetry. Of three sites it is on the one that is lowest at a charge of +1, by 0.11 and 0.30 eV in PBEsol. Its other charges were started only there, and on another site its levels may differ.", "The level (+1/0) is shallow: no deeper state of its electron was found by a search that began in PBEsol, and a hydrogen-like model with a calculated band mass of 0.82 free-electron masses binds it by roughly 0.018 eV.", "At a charge of +1, it has 4 Si at 2.74 Å, 6 Li at 2.80 to 3.17 Å and 4 Mg at 3.19 Å, where Li had 6 Li at 2.68 to 3.17 Å, 4 Si at 2.74 Å and 4 Mg at 3.17 Å.", "At a charge of −1 the extra electrons spread widely from each of the search's usual starting structures that settled in PBEsol, whose conduction band lies too low. So four distorted starting structures were relaxed again at a k-point where that band lies 0.63 eV higher. None gave a settled structure with those electrons localised in the gap. A DX centre isn't ruled out.", "The remaining notes are on the crystal's structure and ground state.", "The crystal lies 7 meV per atom above another structure of this formula, one from our own calculations in space group P6_3mc.", "In r²SCAN, a gap as narrow as this crystal's is often half the real one, or less."], "on_the_method": {"known_error": "This sort of defect wasn't checked systematically, but donors' levels deeper than 0.1 eV were 0.4 eV from measured ones on average, and anion vacancies' 0.6 eV; formation energies were 0.5 eV off for Schottky and Frenkel pairs, nearly all in halides, and a like calculation of neutral oxygen vacancies was 0.8 eV off."}}, "run_times": {"this_property": ["Our DFT code, r²SCAN single point (16 atoms, 54 k-points): 8 s on 4 vCPUs (AMD EPYC).", "Our DFT code, HSE06 single point with band energies (16 atoms, 54 k-points, bands at 2 k-points): 37 s on 16 vCPUs (AMD EPYC).", "Our DFT code, r²SCAN single point with band energies (16 atoms, 5×5×5 k-mesh, bands at 4 k-points): 8 s on 4 vCPUs (AMD EPYC).", "Our DFT code, r²SCAN DFPT permittivity and Born charges with their ground state (16 atoms, 32 k-points): 2.0 min on 4 vCPUs (AMD EPYC).", "Our DFT code, r²SCAN DFPT Γ-point phonons with their ground state (16 atoms, 32 k-points): 2.8 min on 16 vCPUs (AMD EPYC).", "pydefect, finite-size charge corrections, 11 runs: 2 to 3 s each on 4 vCPUs (AMD EPYC), summing to 24 s.", "Its runs, timed or not, include those on the perfect crystal, and any on an element, but not those behind its hull of competing phases."]}}